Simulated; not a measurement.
{"formula": "ScAu4Al3", "space_group": "R-3m", "property": "electric field gradients and quadrupole couplings", "method": {"name": "r²SCAN", "program": "dft", "known_error": "These runs use's own PAW data, which differ from the ground state's."}, "notes": ["The gradients are for atoms at rest. Vzz is the tensor's principal value of largest size. A coupling is the size of eQVzz/h, for the isotope's tabulated quadrupole moment Q (Stone, IAEA, INDC(NDS)-0833, 2021). A site's number counts its element's sites in the structure's order.", "Spin–orbit coupling is left out, which can move the gradients at and beside Au. In our tests it moved some heavy elements' by next to nothing, and Bi's in Bi₂Se₃ by over half."], "caution": "Some of these results are doubtful; see the notes after them.", "structure": {"cell": {"a": 4.422, "c": 24.195}, "sites": [["Sc", "3a", 0, 0, 0], ["Au", "6c", 0, 0, 0.1294], ["Au", "6c", 0, 0, 0.39], ["Al", "3b", 0, 0, 0.5], ["Al", "6c", 0, 0, 0.2539]], "relaxed_in": "r²SCAN", "starting_structure": "a calculated one from the Alexandria database"}, "values": {"sites": {"Sc": {"Vzz_1e21_V_per_m2": 0.15, "asymmetry": 0.0, "isotope": "45Sc", "quadrupole_coupling_size_MHz": 0.793, "highest_NQR_line_MHz": 0.17}, "Au1": {"Vzz_1e21_V_per_m2": -3.42, "asymmetry": 0.0, "Vzz_axis": "along c (towards a neighbouring Al)", "isotope": "197Au", "quadrupole_coupling_size_MHz": 45.2, "highest_NQR_line_MHz": 22.6}, "Au2": {"Vzz_1e21_V_per_m2": 15.8, "asymmetry": 0.0, "Vzz_axis": "along c (towards a neighbouring Al)", "isotope": "197Au", "quadrupole_coupling_size_MHz": 209, "highest_NQR_line_MHz": 104}, "Al1": {"Vzz_1e21_V_per_m2": 0.54, "asymmetry": 0.0, "isotope": "27Al", "quadrupole_coupling_size_MHz": 1.92, "highest_NQR_line_MHz": 0.577}, "Al2": {"Vzz_1e21_V_per_m2": 2.75, "asymmetry": 0.0, "isotope": "27Al", "quadrupole_coupling_size_MHz": 9.76, "highest_NQR_line_MHz": 2.93}}}, "ground_state": {"method": "r²SCAN", "program": "dft", "energy_above_hull_meV_per_atom": 103, "magnetic_order": "none"}, "notes_on_the_results": {"notes": ["At Au1, a coarser mesh of k-points changes the gradient by 5%.", "By Löwdin's projections in the DFT code, Au1's d orbitals hold 9.62 electrons, and dxy + dx²−y² − (dxz + dyz)/2 − dz² is −0.03, with z along the axis of Vzz; Au2's d orbitals hold 9.57 electrons, and dxy + dx²−y² − (dxz + dyz)/2 − dz² is −0.02, with z along the axis of Vzz. These counts move charge from anions to cations, so they compare only between sites with like neighbours, and to about 0.03 electron. A positive imbalance makes Vzz more positive, but uneven p orbitals, which aren't counted, often outweigh it.", "The gradient at Au1 and Au2 is less sure than the known error says. Those of linear gold(I) were 11 to 38% too small, and those of square-planar gold(III) up to 1.9 mm/s off, most of all where the measured one is near zero.", "At Sc, Al1 and Al2, a coarser mesh of k-points may change the gradient by up to a quarter, or by 0.04 × 10²¹ V/m² where it is small."]}, "run_times": {"this_property": ["r²SCAN single point with electric field gradients (8 atoms, 3,200 k-points): 84 s on 4 vCPUs (Intel Xeon).", "r²SCAN single point with electric field gradients on a coarser k-mesh as a check (8 atoms, 1,728 k-points): 14 s on 4 vCPUs (AMD EPYC).", "r²SCAN single point (8 atoms, 722 k-points): 21 s on 4 vCPUs (Intel Xeon).", "Together these used 7.9 vCPU-minutes."]}}